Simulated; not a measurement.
{"formula": "CoIrTe4", "space_group": "P2/m", "property": "plasma frequency and Fermi velocity", "method": {"name": "r²SCAN+rVV10", "program": "The DFT code and BoltzTraP2 26.3.1", "known_error": "In our tests on 28 metals, its plasma frequencies missed the measured ones by 13% in the median and were mostly too high, most of all in the magnets Fe and FeSn, at 1.7 and 2.6 times the measured."}, "notes": ["BoltzTraP2 interpolated the bands from 1038 irreducible k-points. The sums over the Fermi surface are at 300 K, without spin–orbit coupling. The plasma frequency is Drude's, unscreened. All electrons are taken to have one mean free path λ, which isn't calculated. Correlations that make electrons heavier are left out."], "structure": {"cell": {"a": 5.494, "b": 3.856, "c": 6.653, "beta": 90.17}, "sites": [["Co", "1a", 0, 0, 0], ["Ir", "1f", 0, 0.5, 0.5], ["Te", "2m", 0.2513, 0, 0.6763], ["Te", "2n", 0.2389, 0.5, 0.1563]], "relaxed_in": "r²SCAN+rVV10", "starting_structure": "a calculated one from the Alexandria database"}, "values": {"plasma_frequency_eV": 4.21, "rms_fermi_velocity_1e5_m_per_s": 5.64, "resistivity_times_mean_free_path_1e-16_ohm_m2": 16.8, "lowest_plasma_frequency_eV": 3.14, "highest_plasma_frequency_eV": 4.8, "resistivity_times_mean_free_path_along_best_axis_1e-16_ohm_m2": 12.9, "resistivity_times_mean_free_path_along_worst_axis_1e-16_ohm_m2": 29.3}, "ground_state": {"method": "r²SCAN+rVV10", "program": "dft", "energy_above_hull_meV_per_atom": 41, "magnetic_order": "none"}, "notes_on_the_results": {"notes": ["The plasma frequency is 4.80 eV along b, 4.51 at 5° from the normal to the ab plane and 3.14 at 5° from a, with a root mean square of 4.21. On their own k-mesh, these sums have 0.50 states per eV and atom at the Fermi level.", "The resistivity times λ is 12.9 × 10⁻¹⁶ Ω m² along b, 14.9 at 9° from the normal to the ab plane and 29.3 at 9° from a, with a harmonic mean of 16.8."]}, "run_times": {"this_property": ["r²SCAN+rVV10 single point with band energies, 5 runs (6 atoms, 300 k-points): from 7 s (bands at 140 k-points) to 17 s (bands at 1,038 k-points) on 16 vCPUs (AMD EPYC), summing to 58 s.", "BoltzTraP2, band interpolation and Boltzmann transport, 3 runs (6 atoms): from 4 s (4 bands, 140 irreducible k-points) to 8 s (5 bands, 1,038 irreducible k-points) on 4 vCPUs (AMD EPYC), summing to 18 s.", "Together these used 17 vCPU-minutes."]}}